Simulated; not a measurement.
{"fragment": "cyclo[C(CHC)CHCHCHCH]", "formula": "C7H5", "covered_by": "O*, 4 in the cell, or 3.9 a nm²", "face": "Ru(0001)", "about": "Part of a network of reactions for the thermal atomic layer deposition of Ru on itself. The slab was cut from the crystal at rev-vdW-DF2's lattice (a = 2.711, c = 4.276 Å), and is 6.4 Å thick, with its lowest 50% of atoms held. In rev-vdW-DF2's tests of this slab with Cl, CO and an adatom, a finer k-mesh than the energies' moved an energy of adsorption by up to 0.01 eV (0.5%), a wider cell (where the site was the same) by 0.01 eV (0.6%), and more held layers by 0.07 eV (3.3%), where the percentages are of those energies' mean size.", "method": "Plane-wave PAW DFT in our DFT code. rev-vdW-DF2 made the structures and vibrations, from starts that learned potentials proposed, and r²SCAN+rVV10, optB88-vdW and RPBE are single points on those structures. optB88-vdW is close kin to rev-vdW-DF2, so their agreement shows little. RPBE has no dispersion, so it binds large fragments too weakly, to the slab and to each other. A star marks what is adsorbed. Energies are electronic, with no zero-point energy unless they say so. PET-MAD ran with D3 dispersion. The slab is Ru64, with its lowest 32 atoms held, in a cell of 1.02 nm² by 22.5 Å, with a dipole correction. Its k-mesh is 2×2 shifted for structures and 3×3 shifted for energies, which are extrapolated from a Gaussian smearing of 0.2 eV. Each energy had a search for lower electronic states. rev-vdW-DF2's also tested for a magnet, and the other methods have spin only where it found one. In a bond or a structure the slab's atoms are marked (s) and the layer's (l), and z is from the slab's highest atom under the layer alone. Atoms count as bonded within 1.22 times the sum of their covalent radii plus 0.1 Å, and hollows of different stacking aren't told apart. Wavenumbers are with the slab held still, so by the reduced mass the stretch of a bond to one of its atoms is too low, by up to about half where that atom is much the lighter. The layer is held still too, so the stretch of a heavy atom's bond to one of its light atoms can be several times too low. The layer's copies are spectators, and whatever the equation names is added to them. Every structure has that same count, which stay whole on the slab but are arranged anew, and its energy is taken against the layer alone, as its own search arranged it, which needn't be the lowest way. What is added can squeeze the spectators into the rest of a small cell, which can cost more than on a wide face at this coverage. Only a metal atom that is added, bare or in a complex, may bond to spectators, and not if one of its ligands is their like. Any other bond to one counts as another species, and so as another step. Whether such a layer would form, or last at a process's temperature, isn't tested here.", "the_layer_alone_in_rev-vdW-DF2": {"copies_by_their_bonds": {"O to 3 Ru": 4}}, "known_errors": ["Against 9 binding energies of H, O and small molecules on Ru, Rh and Ir, derived from measurements, the mean absolute error was 0.33 eV (29% of the mean size) in rev-vdW-DF2, 0.49 (43%) in r²SCAN+rVV10, 0.33 (29%) in optB88-vdW and 0.29 (25%) in RPBE. In rev-vdW-DF2, all of them were too strong. RPBE's error is mostly that of NH₃ and two alkanes, which it binds too weakly or not at all. In rev-vdW-DF2, 7 differences between them of over 0.2 eV (0.61 on average) were 25% off, and 100% had the right sign. So rev-vdW-DF2 missed our pass mark (0.2 eV and 25%, with differences under 50% off and 85% right in sign). Trends between faces are barely tested. No measured case had a halogen, a precursor or a large ligand, or was on Mo or a compound.", "That check is of clean faces. Among spectators only two values were checked, water's binding among O on Ru and CO's barrier to burning among O on Rh (with 0.44 of a layer, against the measured 0.5), and the mean absolute error was 0.18 eV (20% of the mean size) in rev-vdW-DF2, 0.33 (37%) in r²SCAN+rVV10, 0.18 (21%) in optB88-vdW and 0.27 (30%) in RPBE. These are too few for a pass.", "A lower arrangement may exist. A fragment that is no step's reactant has seldom had such a start.", "Of 161 random states and tops on covered faces, a search twice as long from another seed found one lower by over 0.1 eV for 29 (18%), by 1.12 eV at most, and only a higher one for 25. It found one for 1 of the 2 that had none.", "In 14 random cases with no spin in the narrower cells, VASP's r²SCAN+rVV10 gave the saddles' heights over their two ends within 0.008 eV of this program's on average (1.0% of their mean size), and 0.04 eV at worst."], "search": "The learned potential PET-MAD relaxed 56 starts, and then 32 changes to the lowest. Some were set aside, as it broke up (2 starts). Another learned potential relaxed the lowest again. DFT relaxed 3 of the proposed structures.", "reaction": "7 CH4(g) → cyclo[C(CHC)CHCHCHCH]* + 11.5 H2(g)", "its_energy_eV": {"covered": {"rev-vdW-DF2": 6.22, "r²SCAN+rVV10": 7.11, "optB88-vdW": 6.44, "RPBE": 9.02, "range": "2.80 eV, 39% of their mean size (0.89 eV without RPBE)", "signs": "agree"}, "clean": {"rev-vdW-DF2": 5.55, "r²SCAN+rVV10": 6.29, "optB88-vdW": 5.77, "RPBE": 8.23}}, "rise_from_the_clean_face_eV": {"rev-vdW-DF2": 0.67, "r²SCAN+rVV10": 0.82, "optB88-vdW": 0.66, "RPBE": 0.79, "range": "0.16 eV, 22% of their mean size (0.16 eV without RPBE)", "signs": "agree"}, "in_rev-vdW-DF2": {"bonded": "C to 3 Ru; C to 1 Ru (×5)", "bonded_on_the_clean_face": "C to 3 Ru; C to 1 Ru (×5)", "bonds_to_the_slab_Å": {"C1–Ru(s)": [2.0, 2.06, 2.08], "C2–Ru(s)": [2.17], "C5–Ru(s)": [2.16], "C7–Ru(s)": [2.36], "C9–Ru(s)": [2.49], "C11–Ru(s)": [2.19]}, "own_bonds_Å": {"C1–C2": 1.44, "C2–C4": 1.47, "C4–C5": 1.45, "C5–C7": 1.48, "C7–C9": 1.42, "C4–C11": 1.47, "C9–C11": 1.46}, "bader_charge_e": -0.71, "bader_charges_e": {"C1": -0.46, "C2": -0.09, "C4": -0.06, "C5": -0.13, "C7": -0.12, "C9": -0.1, "C11": -0.14}, "work_function_eV": {"the_layer_alone": 5.46, "with_it": 4.75}, "wavenumbers_cm-1": "97 146 201 244 332 350 397 477 534 544 586 617 682 748 761 783 787 810 879 882 956 980 1043 1110 1133 1176 1250 1281 1319 1336 1373 3025 3076 3088 3105 3119", "to_the_nearest_spectators_Å": ["H8–O(l) 2.57", "H6–O(l) 2.74", "C1–O(l) 2.97"], "structure_Å": "C1 0.00 0.00 1.30; C2 -0.09 1.23 2.05; H3 0.75 1.56 2.67; C4 -1.30 2.05 2.05; C5 -2.69 1.62 2.06; H6 -2.99 0.66 2.47; C7 -3.53 2.83 2.15; H8 -4.55 2.81 2.54; C9 -2.68 3.96 2.20; H10 -2.99 4.95 2.54; C11 -1.29 3.52 2.12; H12 -0.47 4.08 2.58; Ru(s) -1.22 -0.87 -0.02; Ru(s) 1.52 -0.81 0.13; Ru(s) 0.20 1.51 -0.09; Ru(s) -2.55 1.45 -0.09; Ru(s) -3.84 3.75 0.00; Ru(s) -1.18 3.84 -0.05; O(l) -6.67 2.31 1.18; O(l) -5.31 -0.15 1.24; O(l) 1.55 -2.54 1.20"}, "run_times": ["a search for a fragment's layers with the learned potential PET-MAD (82 atoms): 707 s on 16 vCPUs (AMD EPYC).", "anneals by molecular dynamics, and relaxations with a learned potential, and not DFT (68 atoms): 100 s on one shared H100.", "relaxations with a learned potential, and not DFT, 2 runs (68 to 80 atoms): 1 to 2 s each on one shared H100.", "rev-vdW-DF2 relaxation of a slab in our DFT code, 8 runs (68 to 80 atoms): 27 to 295 s each on 16 vCPUs (AMD EPYC, Intel Xeon).", "rev-vdW-DF2 single point on a slab in our DFT code, with a search for lower electronic states, 3 runs (68 to 80 atoms): 15 to 288 s each on 16 vCPUs (AMD EPYC).", "a search for a fragment's poses with the learned potential PET-MAD (76 atoms): 251 s on 16 vCPUs (AMD EPYC).", "a search for a fragment's poses among spectators with the learned potential PET-MAD (80 atoms): 326 s on 16 vCPUs (Intel Xeon).", "r²SCAN+rVV10 single point on a slab in our DFT code, with a search for lower electronic states, 2 runs (68 to 80 atoms): 116 to 612 s each on 16 vCPUs (AMD EPYC, Intel Xeon).", "optB88-vdW single point on a slab in our DFT code, with a search for lower electronic states, 2 runs (68 to 80 atoms): 42 to 43 s each on 16 vCPUs (AMD EPYC).", "RPBE single point on a slab in our DFT code, with a search for lower electronic states, 2 runs (68 to 80 atoms): 25 to 98 s each on 16 vCPUs (AMD EPYC, Intel Xeon).", "rev-vdW-DF2 force constants of an adsorbate by finite differences in our DFT code, 2 runs (80 atoms): 1,127 to 1,152 s each on 16 vCPUs (AMD EPYC, Intel Xeon)."]}